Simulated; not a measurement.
{"formula": "Li2Pd3B", "space_group": "P4_332", "property": "relaxed structure and ground state", "method": {"name": "r²SCAN", "program": "VASP 6.6.1", "in_general": "The crystal is relaxed with density functional theory in VASP, a plane-wave PAW code, using r²SCAN, a meta-GGA functional, with spin. DFT starts from a learned potential's guess (PET-MAD or PET-OMat) where that lies near the starting structure, and from the starting structure too where the guess goes far. A few collinear magnetic orders are tried wherever a moment survives, and the relaxation keeps the starting symmetry unless such an order lowers it. All this is at 0 K, for perfectly ordered crystals, without zero-point energy, spin–orbit coupling, a Hubbard U or long-range dispersion forces. VASP gives the energies, forces and stresses, and our own optimiser moves the atoms and the cell, with the stress corrected for the finite cutoff."}, "values": {"volume_Å3_per_atom": 12.95, "density_g_per_cm3": 7.35, "formation_energy_eV_per_atom": -0.451, "cohesive_energy_eV_per_atom": 4.05, "band_gap_eV": 0.0, "magnetic_order": "none"}, "structure": {"cell": {"a": 6.773}, "sites": [["Li", "8c", 0.4448, 0.4448, 0.4448], ["Pd", "12d", 0.125, 0.6943, 0.5557], ["B", "4a", 0.125, 0.125, 0.125]], "relaxed_in": "r²SCAN", "starting_structure": "a measured one from the Crystallography Open Database", "before_relaxation": {"space_group": "P4_332", "cell": {"a": 6.753}, "sites": [["Li", "8c", 0.4428, 0.4428, 0.4428], ["Pd", "12d", 0.125, 0.6958, 0.5542], ["B", "4a", 0.125, 0.125, 0.125]]}}, "measured": ["Measured at an unlisted temperature: a = 6.753 Å (Eibenstein and Jung, Journal of Solid State Chemistry, 1997; COD 1511224). The relaxed volume is 0.9% larger. In the measured cell, the relaxed fractional coordinates put every atom within 0.03 Å of its measured place."], "notes_on_the_results": {"notes": ["Relaxed Li₂Pd₃B: space group P4_332, 24 atoms in the primitive cell, 12.95 Å³ per atom, 7.35 g/cm³", "Neighbours: Li has 3 Li at 2.57 Å and 9 Pd (3 at 2.73, 3 at 2.84 and 3 at 2.85 Å). Pd has 2 B at 2.14 Å (151° apart), 6 Li (2 at 2.73, 2 at 2.84 and 2 at 2.85 Å) and 6 Pd (4 at 2.79 and 2 at 3.00 Å). B has 6 Pd at 2.14 Å.", "Formation energy: −0.451 eV per atom, from bcc Li (space group Im-3m), fcc Pd (space group Fm-3m, ferromagnetic in r²SCAN, unlike the real metal; the moments lower it by about 10 meV per atom) and α-rhombohedral B (space group R-3m).", "Magnetism: no moments. No lower state came from starting with parallel spins.", "Band gap (r²SCAN): none, so it is a metal. The density of states at the Fermi level, averaged over about 0.1 eV, is 0.38 per eV per atom."]}, "run_times": {"this_calculation": ["VASP, r²SCAN single point, 3 runs (24 atoms, light settings): from 4.4 min (5×5×5 k-mesh) to 9.8 min (5×5×5 k-mesh, spin-polarised) on 4 vCPUs (Intel Xeon), summing to 19 min.", "VASP, r²SCAN single point (24 atoms, 256 k-points): 3.2 min on 16 vCPUs (Intel Xeon).", "The learned potential PET-OMat, finite-difference Hessian to precondition DFT's relaxation (24 atoms): 9 s on 4 vCPUs (AMD EPYC).", "VASP, r²SCAN relaxation (24 atoms, 5×5×5 k-mesh, 3 steps): 10 min on 16 vCPUs (AMD EPYC).", "VASP, r²SCAN single point with band energies (24 atoms, 128 k-points, bands at 36 k-points): 8.5 min on 16 vCPUs (AMD EPYC).", "Together these used 7.2 vCPU-hours."]}}